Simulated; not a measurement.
{"formula": "Bi4InS7", "space_group": "Cm", "property": "surface energy and work function", "of": {"face": "(0 0 1)", "terminations": ["S, with Bi at 0.55 Å beneath it as cut", "S, with Bi at 0.84 Å beneath it as cut"]}, "method": {"name": "r²SCAN+rVV10 on a slab", "program": "dft", "known_error": "In our r²SCAN tests, work functions were 0.2 eV too low on average and up to 0.7 (37 faces of 16 crystals), and five elements' mean surface energies within 21% of measurement; compounds' are untested."}, "notes": ["The surface stress is rough: in our test on one face of a metal, it went from 0.8 to 1.9 N/m with the mesh and the thickness.", "The cut breaks 3.8 Bi–S (2.95 Å) bonds per nm², besides 7.7 Bi–S (3.31 Å) contacts, for the two new faces together.", "The slab's two sides differ, so its energy and stress are their means, and any pair of numbers is in the order of the terminations.", "The slab is bare and stoichiometric. A learned potential (PET-OMat) chose its cut and starting positions, from which r²SCAN+rVV10 relaxed it, with its middle held. A reconstruction may have been missed, and no other thickness was tried.", "The values leave out spin–orbit coupling."], "caution": "Some of these results are doubtful; see the notes after them.", "structure": {"cell": {"a": 13.053, "b": 4.005, "c": 11.845, "beta": 106.65}, "sites": [["Bi", "2a", 0, 0, 0], ["Bi", "2a", 0.1371, 0, 0.4356], ["Bi", "2a", 0.31, 0, 0.1662], ["Bi", "2a", 0.6808, 0, 0.7956], ["In", "2a", 0.8965, 0, 0.5655], ["S", "2a", 0.0381, 0, 0.7762], ["S", "2a", 0.2925, 0, 0.6407], ["S", "2a", 0.3421, 0, 0.9469], ["S", "2a", 0.5211, 0, 0.5226], ["S", "2a", 0.6606, 0, 0.0318], ["S", "2a", 0.7522, 0, 0.3614], ["S", "2a", 0.9603, 0, 0.2151]], "relaxed_in": "r²SCAN+rVV10", "starting_structure": "a calculated one from the Alexandria database", "slab": {"atoms": 12, "thickness_A": 11.3, "surface_cell": {"a": 4.01, "b": 6.83, "gamma": 107.1}}}, "values": {"mean_surface_energy_J_per_m2": 0.3, "work_function_eV": [4.01, 3.81], "mean_tensile_surface_stress_averaged_over_directions_N_per_m": 0.2, "outer_atoms_move_out_from_slab_middle_A": [{"S": 0.11}, {"S": -0.09}]}, "ground_state": {"method": "r²SCAN+rVV10", "program": "dft", "energy_above_hull_meV_per_atom": 76, "magnetic_order": "none"}, "notes_on_the_results": {"notes": ["The atoms of so soft a crystal can stay where the learned potential left them, with forces under the limit, so the outer atoms' moves are unsure.", "Another cut of this face gives 0.34 J/m², as the mean of its two sides.", "The remaining notes are on the crystal's structure and ground state.", "The crystal's relaxation moved far from the starting structure.", "The ground state's Fermi level lies about 0.6 eV above a gap of about 1.1 eV, with 1 electron between them for every 12 atoms."]}, "run_times": {"this_property": ["The learned potential PET-OMat, first guess at the structure, which DFT may not use (12 atoms): 9 s on 4 vCPUs (Intel Xeon).", "The learned potential PET-OMat, screening and relaxations of candidate slabs, 3 runs (at most 112 atoms): from 51 s (1 face) to 7.2 min (15 faces) on 16 vCPUs, summing to 9.3 min.", "r²SCAN+rVV10 relaxation in a fixed cell, 3 runs (cell with vacuum): from 4 s (12 atoms, 81 k-points, 7 steps) to 8 s (48 atoms, 20 k-points, 8 steps) on one H100 GPU, summing to 16 s.", "r²SCAN+rVV10 relaxation in a fixed cell, 2 runs (cell with vacuum): 1.9 min (72 atoms, 12 k-points, 11 steps) and 2.3 min (48 atoms, 20 k-points, 9 steps) on 16 vCPUs.", "r²SCAN+rVV10 single point, 6 runs: from 16 s (12 atoms, 112 k-points, cell with vacuum) to 75 s (48 atoms, 35 k-points, cell with vacuum) on 16 vCPUs, summing to 4.8 min.", "r²SCAN+rVV10 single point (12 atoms, 112 k-points, cell with vacuum): 68 s on 4 vCPUs (Intel Xeon 6975P-C).", "r²SCAN+rVV10 single point (24 atoms, 385 k-points): 6 s on one H100 GPU.", "r²SCAN+rVV10 single point with band energies, 2 runs (48 atoms, 35 k-points, bands at 14 k-points, cell with vacuum): 88 s to 1.7 min each on 16 vCPUs (Intel Xeon).", "Together these used 5.8 vCPU-hours and 23 s of an H100.", "These runs were for 5 cuts of its faces together."]}}